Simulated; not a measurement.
{"formula": "Cr2As", "space_group": "P-62m", "property": "dilute substitutional solute", "of": {"solute": "Cu"}, "method": {"name": "r²SCAN supercell, relaxed in a fixed cell and corrected for its strain", "program": "dft", "known_error": "In pure non-magnetic metals, plain r²SCAN missed 22 measured heats of solution by 0.13 eV on average and up to 0.5, 32 changes of volume by 0.6 Å³ and up to 3.8, with transition metals' the worst, and 18 bindings with a vacancy by 0.07 eV and up to 0.2, and all three heats at saturation were 0.3 to 0.7 eV too high; no compound was checked; no magnet was checked in this functional."}, "notes": ["One atom of Cu took the place of one of Cr or As in a ferrimagnetic supercell of 54 atoms that repeats every 9.9 Å, and the atoms were relaxed in the fixed cell. Each of four unlike sites was calculated.", "An element's sites are numbered in the order in which the structure lists them.", "The remaining notes are on the crystal's structure and ground state.", "A real form can lie above another if it is made at high pressure or temperature. DFT can also misrank two forms, as r²SCAN puts rutile above anatase, and hcp Co above bcc.", "r²SCAN puts the magnetic metals Cr, Fe and Co too low in energy beside many of their compounds, so one that has been made can seem unstable, most of all where that element is among its competing phases.", "r²SCAN can give a metal moments that are too large, or that the real one lacks, and can choose the wrong order.", "r²SCAN's large moments on Cr made several metals' volumes over 5% too large in our tests."], "caution": "The crystal's structure or ground state is in some doubt; see the notes after the results.", "structure": {"cell": {"a": 6.504, "c": 3.744}, "sites": [["Cr", "3f", 0.4007, 0, 0], ["Cr", "3g", 0.7495, 0, 0.5], ["As", "1a", 0, 0, 0], ["As", "2d", "1/3", "2/3", 0.5]], "relaxed_in": "r²SCAN", "starting_structure": "a calculated one from the Materials Project"}, "values": {"replaces": "Cr", "site": ["Cr", "3g", 0.7495, 0, 0.5], "heat_of_solution_from_its_element_eV": 0.21, "chemical_potential_of_the_replaced_atom_for_that_heat_from_its_element_eV": 0.0, "heat_of_solution_at_saturation_eV": 0.21, "change_of_volume_Å3_per_solute_atom": 0.6}, "ground_state": {"method": "r²SCAN", "program": "dft", "energy_above_hull_meV_per_atom": 89, "magnetic_order": "ferrimagnetic"}, "notes_on_the_results": {"notes": ["Its heat of solution on Cr2 is 0.21 eV, counted from fcc Cu (space group Fm-3m). By these energies the host lies above a mixture of other phases, and so can't grow in equilibrium. The conditions that those would set stand in for its growth, with a chemical potential, counted from the element at 0 K, of 0.00 eV for Cr. The heat would be 0.68 eV on Cr1, 1.06 eV on As2 and 1.26 eV on As1. None of the compounds of Cu that were calculated would form first in that growth, so the heat at saturation is the same. The higher the heat at saturation, the less dissolves. The host lies 89 meV per atom above its competing phases of other formulas, and is taken as level with them for the chemical potentials, which is a convention: setting them by the host and some of those phases could move a heat by many times that much.", "With the Cu on Cr2, relaxing moves the nearest atoms: 4 As by under 0.01 Å on average; 8 Cr by 0.01 Å inwards on average. The Cu ends 0.05 Å off the site, and as nearest neighbours has 4 As at 2.46 to 2.49 Å and 8 Cr at 2.85 to 2.96 Å. By the cell's stress and the host's bulk modulus, each atom of Cu would swell the crystal by 0.6 Å³, or 4% of a mean atom's volume. The Cu has next to no moment. It changes the crystal's net moment by +2.21 μB.", "On Cr1 the Cu would change the volume by −1.0 Å³, has next to no moment, and has 5 As at 2.55 to 2.74 Å and 6 Cr at 2.87 to 3.00 Å. On As2 it would change the volume by +1.7 Å³, has next to no moment, and has 9 Cr at 2.50 to 2.59 Å. On As1 it would change the volume by +1.0 Å³, has a moment of 0.14 μB against the host's, and has 9 Cr at 2.45 to 2.56 Å.", "No site between the atoms was calculated. Each cell was relaxed again after the Cu had been pushed 0.3 Å off its place, so that no symmetry could hold it. That gained no more than 0.02 eV. A lower form may still have been missed. Zero-point motion and the entropy of vibrations are left out.", "The remaining notes are on the crystal's structure and ground state.", "Another structure of this formula, a measured one (COD 9008330) in space group P4/nmm, lies 16 meV per atom below the crystal."]}, "run_times": {"this_property": ["Choice of a supercell: 3 s on 16 vCPUs (AMD EPYC).", "r²SCAN single point, 15 runs (spin-polarised): from 33 s (54 atoms, 3×3×3 k-mesh) to 11 min (54 atoms, 175 k-points) on 16 vCPUs, summing to 44 min.", "r²SCAN relaxation in a fixed cell, 12 runs (54 atoms, 3×3×3 k-mesh, spin-polarised): from 98 s (5 steps) to 6.5 min (6 steps) on 16 vCPUs, summing to 41 min.", "Together these used 23 vCPU-hours.", "Its runs, timed or not, include those on the perfect crystal, but not any shared ones behind its elements' energies and its competing phases."]}}